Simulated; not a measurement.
{"formula": "Mg2NiGe", "space_group": "P6_3/mmc", "property": "optical response and colour of a metal", "method": {"name": "r²SCAN", "program": "dft", "known_error": "In our tests on 21 metals, its reflectance near 633 nm missed the measured one by 4 percentage points in the median, but by 19 to 28 in copper, TiN and AuAl₂, and in an earlier test by 38 in VN."}, "notes": ["The spectrum is that of independent particles, without local fields or spin–orbit coupling. The free electrons' damping isn't calculated, but taken as 0.1 eV. The transitions between bands are smeared by 0.1 eV, and their lifetimes, which would smooth peaks and dips, are left out.", "A reflectance is a flat surface's at normal incidence, and the colour is that of its mirror reflection in daylight. They and ε are means over polarisations. The film is free-standing and has that mean ε, and the sunlight is AM1.5G. The sphere is far smaller than the wavelength, and a value for a range is a mean over photon energy. The dip is the lowest clear local minimum from 390 to 750 nm, and its place is only rough.", "The lowest plasmon is taken as the first energy at which ε₁ rises through zero with an ε₂ under 2, or under 5 if that zero is sharp. The strongest peak of energy loss can lie far higher. Over 8 eV ε₁ often grazes zero, so the plasmon can be many eV wide, and another zero could have counted. Its energy hasn't been tested against measurement."], "structure": {"cell": {"a": 4.18, "c": 8.593}, "sites": [["Mg", "4f", "1/3", "2/3", 0.5866], ["Ni", "2c", "1/3", "2/3", 0.25], ["Ge", "2b", 0, 0, 0.25]], "relaxed_in": "r²SCAN", "starting_structure": "a calculated one from the Alexandria database"}, "values": {"unscreened_plasma_energy_of_free_electrons_eV": 4.68, "least_unscreened_plasma_energy_over_polarisations_eV": 3.04, "polarisation_of_plasmon_and_onset": "across c", "lowest_plasmon_eV": 15.05, "interband_onset_eV": null, "reflectance_percent": {"450 nm": 52, "550 nm": 52, "633 nm": 52, "650 nm": 50}, "permittivity_at_633_nm": {"ε1": 9.5, "ε2": 21}, "dip_in_reflectance": {"wavelength_nm": 490, "reflectance_percent": 49}, "interband_ε2": {"0.5 eV": 24, "0.75 eV": 15, "1 eV": 10, "1.25 eV": 12, "1.5 eV": 22, "2 eV": 22, "3 eV": 20, "5 eV": 7.3}, "colour_CIELAB": {"L*": 77, "a*": 2, "b*": 0, "C*": 2}, "sunlight_absorbed_by_an_opaque_piece_percent": 46, "daylight_through_a_10_nm_film_percent": 22, "width_of_hyperbolic_range_eV": 0.16, "absorption_of_a_small_sphere_in_water_um2_per_um3": {"400 to 700 nm": 12, "700 to 1350 nm": 5.4}, "mean_interband_ε2_from_800_to_2500_nm": 16}, "ground_state": {"method": "r²SCAN", "program": "dft", "energy_above_hull_meV_per_atom": 96, "magnetic_order": "none"}, "notes_on_the_results": {"notes": ["The free electrons' plasma energy is 4.68 eV (5.3 across c and 3.0 along c). The plasmon is given for light polarised across c, where the crystal conducts best. That polarisation's ε₁ first rises through zero at 1.22 eV, but with an ε₂ of 16 that is too damped to count as a plasmon. The lowest zero that is sharp, or has little loss, is the plasmon at 15.05 eV.", "Up to 8 eV, the mean ε₂ of the transitions between bands has a local peak of 23 at 2.1 eV. For light polarised across c, the ε₂ of the transitions between bands is already over 1 at 0.3 eV, the lowest energy that is looked at, so no onset is given. A clear window, in which it stays under 1 just above the plasmon, is looked for only where the plasmon lies under 5 eV.", "At 633 nm, depending on the polarisation, it reflects 51% across c and 53% along c, a contrast of 2 points.", "The absorption of a small sphere of it in water has no strong, clear peak between 0.5 and 5 eV, but rises to 73 μm² per μm³ by 5 eV. The sphere's plasmon needs ε₁ near −3.5 and a small ε₂.", "From 0.78 eV to 0.94 eV the crystal is hyperbolic: ε₁ is negative for one polarisation and positive for another, and in both larger in size than ε₂. The loss matters least at 0.82 eV, where ε is −31 + 22i across c and 7.0 + 4.8i along c. Its lower end is set by the positive ε₁, and just beyond it ε is 5.0 + 5.2i along c. Its upper end is set by the negative ε₁, and just beyond it ε is −17 + 18i across c."]}, "run_times": {"this_property": ["r²SCAN single point with independent-particle optics (8 atoms, 605 k-points, 104 bands, k·p interpolation between the k-points): 76 s on 4 vCPUs (AMD EPYC)."]}}